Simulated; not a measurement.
{"formula": "Ag2SO4", "space_group": "Fddd", "property": "band gap", "method": {"name": "HSE06, without phonons or spin–orbit coupling, but for the values that name the coupling", "program": "dft", "known_error": "In our tests on 80 compounds of Cu or Ag, HSE06 missed the measured gap by 0.35 eV on average, and was usually too narrow."}, "notes": ["HSE06's band edges were sought on its k-mesh, at points where the ground state's bands lie at or near their edges, and where its own levels pointed to a narrower gap. So a place that symmetry doesn't fix is usually taken from those bands, and is only rough.", "Coordinates of k are in the reciprocal axes of the conventional cell."], "structure": {"origin_choice": 2, "cell": {"a": 5.573, "b": 10.964, "c": 12.539}, "sites": [["Ag", "16f", 0.125, 0.4262, 0.125], ["S", "8a", 0.125, 0.125, 0.125], ["O", "32h", 0.0267, 0.2955, 0.4436]], "relaxed_in": "r²SCAN", "starting_structure": "a calculated one from the Materials Project"}, "values": {"band_gap_eV": 3.01, "gap_type": "indirect", "valence_top_at": "near k = (0, 0, 0.8)", "conduction_bottom_at": "Γ", "least_direct_gap_eV": 3.29, "least_direct_gap_at": "Γ", "band_gap_with_spin_orbit_eV": 2.99}, "measured": ["The measured optical gap is 3.86 eV, at room temperature, by diffuse reflectance, on a polycrystalline sample, taken here to be of the form with space group Fddd (Yang et al., arXiv:2104.07920, 2021).", "A measured optical gap includes the effect of vibrations, which usually narrow it, by as much as 1 eV in the widest gaps. The exciton's binding lowers it too, and only some calculations include that. It can lie above a calculated one where the gap is indirect or forbidden, or where it is read from a Tauc plot, which depends on the kind of transition that is assumed.", "Measured: band gap 3.86 eV (orthorhombic, powder, 300 K, UV-vis-NIR diffuse reflectance)."], "ground_state": {"method": "r²SCAN", "program": "dft", "energy_above_hull_meV_per_atom": 0, "band_gap_eV": 1.69, "magnetic_order": "none"}, "notes_on_the_results": {"notes": ["The gap with spin–orbit coupling is HSE06's, less the 0.02 eV that the coupling takes from the gap in r²SCAN on this structure.", "The remaining notes are on the crystal's structure and ground state.", "The crystal's relaxation began in space group P1 with 14 atoms in the primitive cell, and ended within 0.03 Å of the higher symmetry of space group Fddd."]}, "run_times": {"this_property": ["HSE06 single point with band energies (14 atoms, 48 k-points, bands at 7 k-points): 37 s on 16 vCPUs (AMD EPYC).", "r²SCAN+SOC single point with band energies (14 atoms, 48 k-points, with a search for the band edges over many further k-points): 21 s on 16 vCPUs (AMD EPYC).", "Together these used 15 vCPU-minutes.", "Of these, the runs added for a study of the band edges with spin–orbit coupling (methods run: r²SCAN+SOC) used 5.6 vCPU-minutes.", "A calculation may also rest on runs that weren't added for it."]}}